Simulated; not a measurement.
{"formula": "C15H18Cl2O3", "space_group": "P-1", "property": "orbital make-up of the electronic states", "method": {"name": "r²SCAN+rVV10, with Löwdin's projections of the states", "program": "our DFT code", "known_error": "In our tests on 61 crystals, our DFT code and VASP agreed within 0.05 eV on a centre and 1 point on a share nine times in ten, but another choice of orbitals often changes a share by 10 to 60% of itself, and typically moves a centre by 0.1 eV, or by 0.3 for an early metal's d and 0.7 for a metal's p."}, "notes": ["Our DFT code projects the states on free atoms' orbitals, made orthogonal by Löwdin's method, and our own script averages over energy, so counts and shares are approximate.", "A shell's centre is the mean energy of the middle 80% of its filled states, over all its element's atoms, and its marks are the means around their 10% and 90% points. Its count includes its share of the bonds, so a formally empty shell has one too.", "Energies are from the valence-band top, and states are counted down to −12 eV. A shell may have gaps between its marks, so its centre is a mean and needn't be a level. Weight in a distant band can pull a mark far out, and the centre too.", "The shares of the highest filled and the lowest empty state are means over any states that are degenerate with them. Those within 0.3 eV can differ, since a flatter band nearby can outweigh that state.", "The rest of the states lies in shells that aren't named, such as most elements' outer s, or in no orbital, as between the atoms.", "The remaining notes are on the crystal's structure and ground state.", "In a crystal of molecules, the gap in r²SCAN+rVV10 was typically 35 to 45% narrower than by G₀W₀ in our tests."], "caution": "Some of these results are doubtful; see the notes after them.", "structure": {"cell": {"a": 7.178, "b": 8.347, "c": 12.498, "alpha": 74.62, "beta": 87.25, "gamma": 86.22}, "sites": [["C", "2i", -0.0063, 0.1712, 0.2195], ["C", "2i", 0.0415, 0.7232, 0.9875], ["C", "2i", 0.0498, 0.5764, 0.3486], ["C", "2i", 0.0842, 0.1976, 0.5686], ["C", "2i", 0.0905, 0.2388, 0.1073], ["C", "2i", 0.1046, 0.2983, 0.6399], ["C", "2i", 0.221, 0.0777, 0.5563], ["C", "2i", 0.2304, 0.1677, 0.9472], ["C", "2i", 0.2386, 0.12, 0.0733], ["C", "2i", 0.2701, 0.2781, 0.6989], ["C", "2i", 0.3067, 0.3929, 0.7705], ["C", "2i", 0.3616, 0.3045, 0.8909], ["C", "2i", 0.3822, 0.0553, 0.6168], ["C", "2i", 0.4067, 0.1562, 0.6867], ["C", "2i", 0.4603, 0.5053, 0.7121], ["H", "2i", 0.0009, 0.4509, 0.3646], ["H", "2i", 0.0423, 0.7851, 0.4783], ["H", "2i", 0.0597, 0.9504, 0.7746], ["H", "2i", 0.124, 0.7465, 0.7666], ["H", "2i", 0.1125, 0.6079, 0.2645], ["H", "2i", 0.0921, 0.1567, 0.2859], ["H", "2i", 0.1581, 0.5718, 0.4079], ["H", "2i", 0.1492, 0.3581, 0.1044], ["H", "2i", 0.1813, 0.4715, 0.7768], ["H", "2i", 0.2011, 0.0013, 0.5003], ["H", "2i", 0.2005, -0.0084, 0.1078], ["H", "2i", 0.2548, 0.0627, 0.9107], ["H", "2i", 0.3522, 0.3996, 0.9372], ["H", "2i", 0.379, 0.1292, 0.0999], ["H", "2i", 0.3731, 0.7144, 0.0696], ["H", "2i", 0.4148, 0.5668, 0.3033], ["H", "2i", 0.4666, 0.8594, 0.2669], ["H", "2i", 0.4884, 0.9602, 0.6093], ["O", "2i", 0.0368, 0.2304, 0.9248], ["O", "2i", 0.1985, 0.6587, 0.9907], ["O", "2i", 0.4563, 0.7723, 0.1044], ["Cl", "2i", 0.3906, 0.6327, 0.5796], ["Cl", "2i", 0.4677, 0.3616, 0.2078]], "relaxed_in": "r²SCAN+rVV10", "starting_structure": "a measured one from the Crystallography Open Database"}, "values": {"filled_shells": {"C 2p": {"electrons_per_atom": 2.8, "centre_eV": -4.64, "lower_mark_eV": -9.0, "upper_mark_eV": -1.1}, "H 1s": {"electrons_per_atom": 0.7, "centre_eV": -5.2, "lower_mark_eV": -10.4, "upper_mark_eV": -2.2}, "O 2p": {"electrons_per_atom": 4.6, "centre_eV": -3.98, "lower_mark_eV": -8.5, "upper_mark_eV": -1.0}, "Cl 3p": {"electrons_per_atom": 5.1, "centre_eV": -2.63, "lower_mark_eV": -6.1, "upper_mark_eV": -1.3}}, "shares_within_0.3_eV_of_the_valence_band_top_percent": {"C 2p": 87, "Cl 3p": 4, "H 1s": 4, "O 2p": 4, "the rest": 1}, "shares_within_0.3_eV_of_the_conduction_band_bottom_percent": {"C 2p": 56, "Cl 3p": 11, "O 2p": 9, "H 1s": 6, "the rest": 17}, "shares_of_the_highest_filled_state_percent": {"C 2p": 88, "H 1s": 5, "Cl 3p": 4, "O 2p": 2, "the rest": 1}, "shares_of_the_lowest_empty_state_percent": {"C 2p": 56, "Cl 3p": 11, "O 2p": 9, "H 1s": 7, "the rest": 18}}, "ground_state": {"method": "r²SCAN+rVV10", "program": "our DFT code", "energy_above_hull_meV_per_atom": 169, "magnetic_order": "none"}, "notes_on_the_results": {"notes": ["What a shell has below the lowest energy that is counted, as in the 2s bands of N, O and F, is left out, so its count can be short. That limit may run through a band here, so the marks and centres of H 1s may depend on it.", "The remaining notes are on the crystal's structure and ground state.", "Its volume ends 8% smaller than in the measured structure from which it began. The calculation leaves out thermal and zero-point expansion."]}, "run_times": {"this_property": ["Our DFT code, r²SCAN+rVV10 single point with density of states (76 atoms, 36 k-points, 280-point k-mesh for the density of states): 2.8 min on 16 vCPUs (AMD EPYC)."]}}